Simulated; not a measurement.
{"formula": "C17H17NO4Zn", "space_group": "C2", "property": "Bader charges", "method": {"name": "r²SCAN+rVV10, with Bader's analysis of the density", "program": "our DFT code", "known_error": "In our tests on over 100 crystals, our DFT code's and VASP's mean charges of an element differed by 0.01 e in the median, and by about 0.3 e at most, in perchlorates, where our DFT code's match a calculation with all the electrons."}, "notes": ["Sites are numbered by element in the order of the structure's list, and are given only where an element's atoms differ by 0.05 e or more.", "A Bader charge is not an oxidation state: in a salt it's usually smaller, and in an alloy it also counts how the atoms share the space.", "Our own script averages the atoms' charges, and gives any maximum of the density on a bond between two like atoms of a non-metal or metalloid to those atoms.", "The remaining notes are on the crystal's structure and ground state.", "The gap in r²SCAN+rVV10 is typically 20 to 30% too narrow, by our tests."], "structure": {"cell": {"a": 32.761, "b": 6.404, "c": 7.316, "beta": 90.54}, "sites": [["N", "4c", 0.1713, -0.0063, 0.1531], ["H", "4c", -0.0089, 0.7253, 0.2815], ["H", "4c", 0.0201, 0.0431, 0.1388], ["H", "4c", 0.0181, 0.3895, 0.7997], ["H", "4c", 0.0361, 0.064, 0.634], ["H", "4c", 0.038, 0.46, 0.4181], ["H", "4c", 0.072, 0.5922, 0.9595], ["H", "4c", 0.0937, 0.0997, 0.1354], ["H", "4c", 0.1065, 0.9314, 0.6452], ["H", "4c", 0.1123, 0.515, 0.4131], ["H", "4c", 0.1435, 0.4611, 0.9633], ["H", "4c", 0.1456, 0.813, 0.9369], ["H", "4c", 0.1568, 0.1338, 0.1605], ["H", "4c", 0.1623, 0.9002, 0.422], ["H", "4c", 0.17, 0.6964, 0.2669], ["H", "4c", 0.1818, 0.0299, 0.695], ["H", "4c", 0.1941, 0.2114, 0.8677], ["H", "4c", 0.2026, 0.5557, 0.514], ["Zn", "4c", 0.2328, 0.0557, 0.2352], ["C", "4c", 0.0239, 0.7485, 0.279], ["C", "4c", 0.0401, 0.927, 0.1997], ["C", "4c", 0.0494, 0.3346, 0.7994], ["C", "4c", 0.0501, 0.6005, 0.3557], ["C", "4c", 0.0593, 0.1509, 0.7083], ["C", "4c", 0.0821, 0.9585, 0.198], ["C", "4c", 0.0796, 0.4479, 0.8897], ["C", "4c", 0.0921, 0.6313, 0.3529], ["C", "4c", 0.0992, 0.0775, 0.7128], ["C", "4c", 0.1085, 0.8112, 0.2742], ["C", "4c", 0.1196, 0.3744, 0.8926], ["C", "4c", 0.1297, 0.187, 0.8067], ["C", "4c", 0.1541, 0.8453, 0.2847], ["C", "4c", 0.1716, 0.0945, 0.8252], ["C", "4c", 0.1718, 0.9145, 0.9654], ["C", "4c", 0.2106, 0.7873, 0.9394], ["C", "4c", 0.2212, 0.4267, 0.4618], ["O", "4c", 0.207, 0.3258, 0.3283], ["O", "4c", 0.2103, 0.6599, 0.8086], ["O", "4c", 0.2409, 0.8207, 0.0415], ["O", "4c", 0.2451, 0.8898, 0.4597]], "relaxed_in": "r²SCAN+rVV10", "starting_structure": "a measured one from the Crystallography Open Database"}, "values": {"mean_charges_e": {"N": -1.12, "H": 0.07, "Zn": 1.37, "C": 0.21, "O": -1.26}, "charges_of_unlike_sites_e": {"H1": 0.05, "H2": 0.05, "H3": 0.04, "H4": 0.05, "H5": 0.05, "H6": 0.06, "H7": 0.05, "H8": 0.05, "H9": 0.05, "H10": 0.05, "H11": 0.04, "H12": 0.41, "H13": 0.05, "H14": 0.06, "H15": 0.05, "H16": 0.08, "H17": 0.1, "C1": -0.05, "C2": -0.04, "C3": -0.05, "C4": -0.04, "C5": -0.05, "C6": -0.05, "C7": -0.05, "C8": -0.05, "C9": -0.05, "C10": -0.04, "C11": -0.06, "C12": -0.03, "C13": 0.33, "C14": 0.0, "C15": 0.34, "C16": 1.73, "C17": 1.7}, "mean_basin_volumes_Å3": {"N": 9.9, "H": 6.6, "Zn": 9.7, "C": 10.3, "O": 16.6}}, "ground_state": {"method": "r²SCAN+rVV10", "program": "our DFT code", "energy_above_hull_meV_per_atom": 150, "magnetic_order": "none"}, "notes_on_the_results": {"notes": ["The basins leave out 2% of the cell, where the density is under 0.001 electrons per bohr³.", "The remaining notes are on the crystal's structure and ground state.", "Its volume ends 6% smaller than in the measured structure from which it began. The calculation leaves out thermal and zero-point expansion."]}, "run_times": {"this_property": ["Our DFT code, r²SCAN+rVV10 single point with Bader charges (80 atoms, 60 k-points): 60 s on 16 vCPUs (AMD EPYC)."]}}